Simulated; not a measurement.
{"fragment": "AlH(acac)", "formula": "AlC5H8O2", "abbreviations": {"acac": "acetylacetonate, C5H7O2"}, "face": "Ir(111)", "about": "Part of a network of reactions for the thermal atomic layer deposition of Ir on itself. The slab was cut from the crystal at rev-vdW-DF2's lattice (a = 3.859 Å), and is 11.1 Å thick, with its lowest 67% of atoms held. In rev-vdW-DF2's tests of this slab with Cl, CO and an adatom, a finer k-mesh than the energies' moved an energy of adsorption by up to 0.02 eV (1.0%), a wider cell (where the site was the same) by 0.05 eV (2.3%), and more held layers by 0.06 eV (2.9%), where the percentages are of those energies' mean size.", "method": "Plane-wave PAW DFT. rev-vdW-DF2 made the structures and vibrations, from starts that learned potentials proposed, and r²SCAN+rVV10, optB88-vdW and RPBE are single points on those structures. optB88-vdW is close kin to rev-vdW-DF2, so their agreement shows little, and RPBE has no dispersion, so it binds large fragments too weakly. A star marks what is adsorbed. Each fragment is alone in its cell on a clean face, where a film that grows is crowded and rough. Energies are electronic, with no zero-point energy unless they say so. The slab is Ir96, with its lowest 64 atoms held, in a cell of 1.03 nm² by 30 Å, with a dipole correction. Its k-mesh is 2×2 shifted for structures and 3×3 shifted for energies, which are extrapolated from a Gaussian smearing of 0.2 eV. Each energy had a search for lower electronic states. rev-vdW-DF2's also tested for a magnet, and the other methods have spin only where it found one. Free molecules and solids were relaxed in rev-vdW-DF2 too, in cells and meshes of their own, and each method has one cutoff for them and the slab. Atoms count as bonded within 1.22 times the sum of their covalent radii plus 0.1 Å, and hollows of different stacking aren't told apart. Wavenumbers are with the slab held still, so by the reduced mass the stretch of a bond to one of its atoms is too low, by up to about half where that atom is much the lighter.", "search": "The learned potential PET-MAD relaxed 112 starts, which were made by docking it at random sites. It then tried 96 changes to the lowest. Another learned potential relaxed 144 more starts. DFT relaxed 6 of the proposed structures.", "known_errors": ["Against 9 binding energies of H, O and small molecules on Ru, Rh and Ir, derived from measurements, the mean absolute error was 0.33 eV (29% of the mean size) in rev-vdW-DF2, 0.49 (43%) in r²SCAN+rVV10, 0.33 (29%) in optB88-vdW and 0.29 (25%) in RPBE. In rev-vdW-DF2, all of them were too strong. RPBE's error is mostly that of NH₃ and two alkanes, which it binds too weakly or not at all. In rev-vdW-DF2, 7 differences between them of over 0.2 eV (0.61 on average) were 25% off, and 100% had the right sign. So rev-vdW-DF2 missed our pass mark (0.2 eV and 25%, with differences under 50% off and 85% right in sign). Trends between faces are barely tested. No measured case had a halogen, a precursor or a large ligand, or was on Mo or a compound.", "In all 26 whole reactions that were checked against tabulated enthalpies (of metal halides, carbonyls and RuO₄), all four methods put the way from the gaseous precursor to the film too far uphill, by a mean 1.6 to 1.9 eV a molecule (47% to 57% of the mean size). Their spread doesn't show this error, and how it's shared among the steps is unknown.", "A random 75 early fragments were searched again, about three times as hard and from another seed. In rev-vdW-DF2 that found a state over 0.1 eV lower (3% of a mean formation energy) in 6 of them, by at most 0.8 eV. The larger ones among them had had about 50 to 65 starts on PET-MAD, where later ones have 112."], "first_starts_that_became_something_else_on_PET-MAD": {"Al(acac)* + H*": 67, "AlH(CH3C(O)CC(CH3)O)* + H*": 4, "Al(CH3CH(O)CC(CH3)O)* + H*": 1}, "formation_energy_eV": {"reaction": "Al(solid) + 5 CH4(g) + 2 H2O(g) → AlH(acac)* + 8 H2(g)", "rev-vdW-DF2": 0.89, "r²SCAN+rVV10": 1.07, "optB88-vdW": 0.59, "RPBE": 2.86, "range": "2.27 eV, 168% of their mean size (0.48 eV without RPBE)", "signs": "agree"}, "in_rev-vdW-DF2": {"bonded": "Al to 3 Ir; H to 1 Ir", "bonds_to_the_slab_Å": {"Al1–Ir(s)": [2.46, 2.47, 2.76], "H16–Ir(s)": [1.64]}, "own_bonds_Å": {"C2–C6": 1.49, "Al1–O7": 1.82, "C6–O7": 1.3, "C6–C8": 1.4, "C8–C10": 1.4, "C10–C11": 1.49, "Al1–O15": 1.82, "C10–O15": 1.3, "Al1–H16": 2.02}, "bader_charge_e": 1.18, "bader_charges_e": {"Al1": 2.31, "C2": 0.02, "C6": 0.72, "O7": -1.29, "C8": -0.04, "C10": 0.71, "C11": 0.01, "O15": -1.3}, "work_function_eV": {"clean": 5.75, "with_it": 4.17}, "d_band_centre_of_the_bonded_atoms_when_clean_eV": -2.13, "largest_move_of_a_slab_atom_Å": 0.19, "wavenumbers_cm-1": "26 34 45 54 92 120 138 147 169 188 251 271 371 393 395 411 534 548 621 630 639 703 786 931 935 999 1007 1010 1015 1168 1286 1332 1344 1349 1405 1412 1424 1426 1506 1521 1949 2908 2929 2997 3001 3057 3058 3120", "poses_and_their_eV_above_it_on_the_structures_mesh": [["Al to 3 Ir; H to 1 Ir", 0.0], ["Al to 3 Ir; C to 1 Ir (×2); O to 1 Ir; H to 1 Ir", 0.28], ["Al to 3 Ir; C to 1 Ir (×2); O to 1 Ir; H to 1 Ir", 0.62], ["Al to 3 Ir; C to 1 Ir (×2); O to 1 Ir; H to 1 Ir", 0.67], ["Al to 3 Ir; C to 1 Ir (×3); O to 1 Ir; H to 1 Ir", 0.68]], "structure_Å": "Al1 0.00 0.00 2.03; C2 2.88 -1.21 4.56; H3 3.53 -1.45 3.70; H4 3.24 -0.26 4.98; H5 2.94 -2.01 5.30; C6 1.49 -1.03 4.03; O7 1.31 0.03 3.30; C8 0.48 -1.98 4.27; H9 0.72 -2.86 4.86; C10 -0.85 -1.80 3.85; C11 -1.92 -2.78 4.17; H12 -1.61 -3.52 4.92; H13 -2.19 -3.30 3.23; H14 -2.82 -2.25 4.50; O15 -1.22 -0.78 3.12; H16 -0.36 1.97 1.78; Ir(s) 1.14 -0.86 0.02; Ir(s) -0.29 1.61 0.18; Ir(s) -1.68 -0.83 0.01"}, "run_times": ["a search for a fragment's poses with the learned potential PET-MAD (112 atoms): 1,379 s on 16 vCPUs (AMD EPYC).", "relaxations with a learned potential, and not DFT (112 atoms): 49 s on one shared H100.", "rev-vdW-DF2 relaxation of a slab, 7 runs (96 to 112 atoms): 58 to 485 s each on 16 vCPUs (AMD EPYC, Intel Xeon).", "rev-vdW-DF2 single point on a slab, with a search for lower electronic states, 3 runs (96 to 112 atoms): 37 to 515 s each on 16 vCPUs (AMD EPYC).", "r²SCAN+rVV10 single point on a slab, with a search for lower electronic states, 2 runs (96 to 112 atoms): 276 to 337 s each on 16 vCPUs (AMD EPYC).", "optB88-vdW single point on a slab, with a search for lower electronic states, 2 runs (96 to 112 atoms): 70 to 453 s each on 16 vCPUs (AMD EPYC, Intel Xeon).", "RPBE single point on a slab, with a search for lower electronic states, 2 runs (96 to 112 atoms): 52 to 104 s each on 16 vCPUs (AMD EPYC, Intel Xeon).", "rev-vdW-DF2 force constants of an adsorbate by finite differences in the DFT code, 3 runs (112 atoms): 1,227 to 2,737 s each on 16 vCPUs (Intel Xeon)."]}